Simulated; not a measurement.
{"formula": "Nb2AuSn", "space_group": "I4/mmm", "property": "phonon-limited electrical resistivity", "method": {"name": "Harmonic phonons and their coupling to the electrons by linear response in PBEsol, with spin–orbit coupling, and then the Boltzmann equation, whose result our own script scales to the converged plasma energy", "program": "dft", "known_error": "In our tests on 16 heavy metals it gave 0.6 to 1.3 times the measured resistivities, and typically 0.85 times."}, "notes": ["The mesh of phonons stands for a supercell 11 Å wide. The electrons' smearing of 0.4 eV, with which the phonons were calculated, can hide a weak charge-density wave. For the sums over the Fermi surface, the phonons and their coupling were interpolated onto a much denser mesh.", "The resistivity that is given without an axis is the inverse of the conductivity's mean over directions, the mean free path is a mean too, and the plasma energy a root mean square.", "In our tests on 19 superconductors, which were without spin–orbit coupling, λ in PBEsol missed the value inferred from experiment by a factor of 1.4 on average.", "It's in PBEsol since we don't run r²SCAN's linear response with spin–orbit coupling."], "caution": "Some of these results are doubtful; see the notes after them.", "structure": {"cell": {"a": 4.06, "c": 8.867}, "sites": [["Nb", "4d", 0, 0.5, 0.25], ["Au", "2a", 0, 0, 0], ["Sn", "2b", 0, 0, 0.5]], "relaxed_in": "r²SCAN", "starting_structure": "a calculated one from the Alexandria database"}, "values": {"resistivity_300K_microohm_cm": 14, "resistivity_by_axis_300K_microohm_cm": {"a": 12, "c": 26}, "resistivity_rise_300K_percent_per_K": 0.36, "resistivity_77K_microohm_cm": 2.3, "resistivity_of_8nm_wire_along_best_of_three_axes_300K_microohm_cm": 31, "current_weighted_mean_free_path_300K_nm": 13, "drude_lifetime_300K_fs": 17, "electronic_thermal_conductivity_by_wiedemann_franz_300K_W_per_m_K": 51, "plasma_energy_eV": 4.4, "plasma_energy_by_axis_eV": {"a": 4.9, "c": 3.4}, "root_mean_square_fermi_speed_1e6_m_per_s": 0.61, "states_of_both_spins_at_fermi_level_per_eV_per_atom": 0.36, "electron_phonon_coupling_lambda": 0.25, "transport_electron_phonon_coupling": 0.25, "phonon_energy_below_which_half_of_the_transport_coupling_lies_meV": 16, "phonon_energy_below_which_half_of_the_resistivity_at_77K_lies_meV": 13}, "ground_state": {"method": "r²SCAN", "program": "dft", "energy_above_hull_meV_per_atom": 0, "magnetic_order": "none"}, "notes_on_the_results": {"notes": ["The values aren't for the structure given, but for the one to which it relaxes again in PBEsol without spin–orbit coupling, where its volume is 2.3% smaller.", "In μΩ cm, the resistivity is 1207 times the transport coupling, λ_tr, over the square of the plasma energy in eV, times 0.96 for how fully 300 K excites the phonons, and times 0.97 for the rest: the current favours the states that scatter least, and the bands change within kT of the Fermi level. The rise with temperature and the value at 77 K are by Ziman's formula, which at 77 K lay 10 to 80% above the full Boltzmann equation in our tests.", "The wire is a square one along a, the best of three directions at right angles, whose walls scatter every electron diffusely. Wires in other directions may differ: in our two tests on cubic metals, they gave up to 7% more in NiAl, and about twice as much in ReO₃.", "The mean free path isn't scaled to the converged plasma energy, and its convergence with the mesh for the Fermi surface wasn't checked. With an eighth of the points on the mesh for the Fermi surface, the resistivity comes out 2% higher, and changes by up to 3% along single directions, and the wire's differs by 1%. The full mesh's density of states is within 3% of the converged one. The phonons' own mesh wasn't refined. At q = (0.5, 0, 0.5) in the reciprocal axes of the cell that is given, where a distortion would double the primitive cell, the phonons are merely interpolated, so an instability there could be missed."]}, "run_times": {"this_property": ["PBEsol single point (4 atoms, 128 k-points): 6 s on 4 vCPUs (Intel Xeon).", "PBEsol relaxation (4 atoms, 600 k-points, 5 steps): 11 s on 4 vCPUs (Intel Xeon).", "PBEsol relaxation (4 atoms, 3,200 k-points, 5 steps): 15 s on 16 vCPUs (Intel Xeon).", "PBEsol+SOC DFPT electron–phonon coupling with its ground state, Boltzmann resistivity and Eliashberg equations (4 atoms, 432 k-points, 16-point q-mesh, 8,192-point fine k- and q-mesh): 2.3 h on 60 vCPUs (Intel Xeon).", "Together these used 139 vCPU-hours."]}}